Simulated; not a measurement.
{"formula": "U2H2BrCl3", "space_group": "P3m1", "property": "refractive index and optical absorption", "method": {"name": "r²SCAN+rVV10 by independent particles, moved to HSE06's gap, without excitons, local fields, phonons or spin–orbit coupling", "program": "dft", "known_error": "We have no test on magnets, and in our tests on 54 other crystals with direct gaps over 1.2 eV, it missed the refractive index measured below the gap by 3% on average."}, "notes": ["Spin–orbit coupling, which is left out, splits a partly filled f shell, and may change the gap and this spectrum markedly.", "The onsets share the error of HSE06's gap. We have no test on such magnets, and in our tests on four magnetic dioxides of actinides HSE06 missed the measured gap by 0.3 eV on average.", "The remaining notes are on the crystal's structure and ground state.", "A partly filled 5f shell has several states in r²SCAN, and a calculation can end in one that is up to 0.1 eV per atom above the lowest, with another gap and another ranking of the magnetic orders.", "The ground state's moments on uranium are the spins alone, without the orbital moments that spin–orbit coupling brings. The real moments on uranium, and their order, may be quite different, or they may vanish.", "r²SCAN puts the filled 5f levels of uranium too high and the empty ones too low, so the real gap may be much wider than r²SCAN's, as it was by 1.5 to 2 eV in our tests of three dioxides.", "With spin–orbit coupling a gap in r²SCAN+rVV10 is usually too narrow, so it needn't be nearer the real one than the gap without.", "r²SCAN+rVV10 can choose the wrong magnetic order, or give one to a crystal that really has none."], "caution": "Some of these results are doubtful; see the notes after them.", "values": {"refractive_index_at_long_wavelengths": 2.1, "electronic_permittivity": 4.42, "refractive_index_at_589_nm": 2.26, "refractive_index_at_589_nm_by_polarisation": {"across c": 2.36, "along c": 2.05}, "birefringence_at_long_wavelengths": 0.206, "birefringence_at_589_nm": 0.324, "abbe_number": null, "onset_of_direct_absorption_at_1_per_μm_eV": 2.38, "onset_above_band_gap_eV": 0.01, "onset_of_direct_absorption_at_10_per_μm_eV": 2.92, "direct_absorption_at_589_nm_per_μm": 0, "efficiency_of_an_ideal_solar_cell_0.5_μm_thick_by_direct_absorption_percent": 14.6}, "structure": {"cell": {"a": 3.927, "c": 13.188}, "sites": [["U", "1a", 0, 0, 0], ["U", "1a", 0, 0, 0.4879], ["H", "1b", "1/3", "2/3", 0.4878], ["H", "1c", "2/3", "1/3", 0.9982], ["Br", "1b", "1/3", "2/3", 0.8497], ["Cl", "1b", "1/3", "2/3", 0.1349], ["Cl", "1c", "2/3", "1/3", 0.3524], ["Cl", "1c", "2/3", "1/3", 0.623]], "relaxed_in": "r²SCAN+rVV10", "starting_structure": "a calculated one from the Open Quantum Materials Database"}, "ground_state": {"method": "r²SCAN+rVV10", "program": "dft", "energy_above_hull_meV_per_atom": 15, "magnetic_order": "antiferromagnetic"}, "notes_on_the_results": {"notes": ["Every transition is moved up by 1.20 eV, which makes the least direct gap 2.37 eV, as in HSE06. That is also its band gap.", "The transition across r²SCAN+rVV10's least direct gap is weak: its Kane energy 2|p|²/m is 0.03 eV, as a mean over polarisations (0.05 across c and 0.00 along c). Several states lie at each end, and the Kane energy is summed over those at one end. No transition at that point up to 3.0 eV higher has a mean Kane energy of 1 eV.", "The polarisations' onsets lie close together: their spread, from where one reaches 1 per μm to where all do, is 0.06 eV.", "Up to 9 eV, the mean ε₂, smoothed by 0.1 eV, has peaks of 2.6 at 3.4 eV, 0.90 at 5.2 eV and 4.6 at 7.3 eV.", "The mean index rises by 0.1615 from 656 to 486 nm, for an Abbe number of 7.8, which doesn't count, since the crystal absorbs at or near those wavelengths.", "Sunlight (AM1.5G) offers 7.8 mA/cm² above the band gap of 2.37 eV, of which a film 500 nm thick on a mirror, with no reflection at its front, absorbs 7.7. With only the radiative loss of a perfect absorber with that gap, a film's efficiency would be 14.6%. That is as uncertain as the absorption near the edge.", "The shift exceeds the gap that it corrects, so the strength of the absorption near the edge is uncertain. Where that absorption is strong, the index is uncertain too, even at long wavelengths. In a magnet one shift for all transitions is crude, and those within an ion's own shell, which colour many such crystals, are missing. Its magnetic order, with its orbitals, has less symmetry than the given structure, and so adds to any difference between polarisations. Domains, or warmth, would average that part out. Local fields would lower the index and the absorption most for light polarised perpendicular to its layers. In our tests on four layered semiconductors, that index less the one within the layers was 0.2 to 0.6 too high, so a large birefringence may be half the real one, and a small one many times too small or of the wrong sign. With uranium, spin–orbit coupling could lower the edge by anything from almost nothing to about 1.2 eV, and no value from this spectrum is corrected for that. If p, d or f levels of uranium form a band edge, spin–orbit coupling mixes them, which can brighten a weak or forbidden transition, though not one that parity forbids. r²SCAN+rVV10 misplaces the f levels of uranium, so the transitions from or to them are unreliable.", "The order of its spins splits polarisations that the given structure makes alike, so the spread of the onsets is unsure, and the birefringence may owe something to that order.", "The remaining notes are on the crystal's structure and ground state.", "In its magnetic order, a distortion shifts atoms by up to 0.01 Å, which is averaged out in the structure that is given."]}, "run_times": {"this_property": ["HSE06 single point with band energies, with its SCF unconverged, 2 runs (32 atoms, 12 k-points, bands at 6 k-points, spin-polarised): 2.4 to 2.6 min each on 32 vCPUs.", "PBEsol+U single point, 2 runs (32 atoms, 4 k-points, spin-polarised): 46 s to 8.2 min each on 4 vCPUs (Intel Xeon).", "PBEsol+U search for the lowest filling of the orbitals (32 atoms, 4 k-points, spin-polarised, light settings): 12 min on 4 vCPUs (Intel Xeon).", "HSE06 single point with band energies (32 atoms, 12 k-points, bands at 6 k-points, spin-polarised): 64 min on 32 vCPUs (Intel Xeon).", "r²SCAN+rVV10 single point with independent-particle optics, with its SCF unconverged, 2 runs (32 atoms, 72 k-points, 228 empty bands, spin-polarised): 8.1 to 46 min each on 16 vCPUs.", "r²SCAN+rVV10 single point with independent-particle optics (32 atoms, 72 k-points, 228 empty bands, k·p interpolation between the k-points, spin-polarised): 92 min on 32 vCPUs (Intel Xeon).", "r²SCAN+rVV10 single point with independent-particle optics (32 atoms, 72 k-points, 1 k-point for the optics, 142 empty bands, spin-polarised): 71 min on 16 vCPUs (AMD EPYC).", "Together these used 121 vCPU-hours."]}}